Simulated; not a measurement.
{"material": "monolayer MoTe₂ on Pt(110)", "family": "contacts to monolayer semiconductors", "design": {"channel": "MoTe2", "contact": "Pt", "face": "(110)"}, "system": "monolayer MoTe₂ on Pt(110)", "channel": "MoTe₂", "contact": "Pt", "contact_structure": "fcc", "contact_face": "(110)", "method": "One unstrained sheet on a slab of the contact, relaxed in r²SCAN+rVV10 by our DFT code, with 0.1 eV of Gaussian smearing, from a structure that the learned potential PET-MAD had chosen and relaxed. The Fermi level and the electrostatic potential are from r²SCAN+rVV10 single points in our DFT code. The work of separation is from r²SCAN+rVV10 single points on the whole and its two parts, in our DFT code. The free sheet's HSE06 band edges, from our DFT code, with corrections for spin–orbit coupling and the k-mesh from r²SCAN+rVV10 in VASP 6.6.1 (our patched build), are placed by the electrostatic potential at the sheet's innermost atoms. The values are the cells' weighted mean. The sheet can shift the work function even of this contact's underside, so that is taken from a single point on each bare slab, with the contact's atoms left in place, in r²SCAN+rVV10 in our DFT code. The change in the vacuum level is counted from that bare underside too, so it includes any change that the sheet makes by moving the contact's top atoms.", "check_against_measurements": {"summary": "Against published spectra of 18 monolayers on clean conductors (such as those of Bruix et al.), hole barriers were 0.20 eV off (root mean square, and 0.64 at worst), and the change from one channel to another 0.13 eV off, while three monolayer transistors' electron barriers (Xing et al. and Liu et al.) were 0.16 to 0.63 eV under the calculated ones. The change from one contact to another is much less sure: in those spectra it was 0.23 eV off, no better than predicting no change (0.20), and in devices, mostly of thicker flakes that were calculated as one sheet, it was 0.34 eV off against 0.42, a gain that rests on one laboratory's series, with only 5 of 14 large calculated changes measured at half their size or more. One more measured contact gave no result, as its relaxation didn't settle. A later comparison, with one spectrum each of MoSSe, WSSe, PtTe₂, phosphorene, arsenene and PbI₂ (such as that of Sakano et al.), was worse: their hole barriers were 0.38 eV off (0.73 for phosphorene), and a change of channel 0.41 eV, against 0.73 for predicting none. Beyond those, only the dichalcogenides of Mo and W, PtSe₂, InSe and GaSe were compared. The other properties, the metallic compounds and most of the other contacts weren't.", "properties": {"electron barrier": {"bar": "missed, with an error of 0.23 eV in a change of contact in spectra, against 0.20 for predicting no change, though it met the bar in devices and, over all the spectra, for a change of channel", "least_change_taken_as_resolved": "0.45 eV"}, "hole barrier": {"bar": "missed, with an error of 0.23 eV in a change of contact in spectra, against 0.20 for predicting no change, though it met the bar in devices and, over all the spectra, for a change of channel", "least_change_taken_as_resolved": "0.45 eV"}}, "failed": {"a barrier's change between two contacts, against spectra": "an error in a change of 0.23 eV, against a bar of 0.40 and 0.20 for predicting no change, though it beat that against devices"}}, "limits": "This is an ideal, clean and static contact to an undoped sheet, unlike a metal that is evaporated straight onto one. The free sheet's edges are moved rigidly, which leaves out the contact's screening of the gap and the mixing of their states. Barriers read from transistors can be far lower. Only pure Fe, Co and Ni have spin, and no charge density wave is looked for, though a contact's free top layer can relax into one. A thin slab's work function and the change in its vacuum level swing with its thickness, and the sheet can settle differently on each slab. Here the two slabs' changes are 0.18 eV apart (3.4% of the work function).", "caution": "Some of these results are doubtful; see the notes after them.", "definitions": "The electron barrier is the sheet's conduction edge less the Fermi level, and the hole barrier the Fermi level less its valence edge. The spacing is between the two facing planes of atoms. The work of separation parts the two without letting either relax.", "free_sheet": {"structure": "2H", "lattice_A": [3.539, 3.539], "ionisation_energy_eV": 5.079, "electron_affinity_eV": 3.703}, "values": {"electron_barrier_eV": 0.82, "hole_barrier_eV": 0.555, "work_function_of_slab_underside_eV": 5.396, "vacuum_level_change_on_adding_sheet_eV": -0.956, "rigid_work_of_separation_J_per_m2": 1.749, "spacing_between_outer_planes_A": 2.333}, "cells": [{"contact_thickness": "6 planes", "contact_strains": [0.0254, -0.029], "area_A2": 86.76, "weight": 0.5, "values": {"electron_barrier_eV": 0.811, "hole_barrier_eV": 0.565, "work_function_of_slab_underside_eV": 5.472, "vacuum_level_change_on_adding_sheet_eV": -1.048, "rigid_work_of_separation_J_per_m2": 1.809, "spacing_between_outer_planes_A": 2.318}, "largest_force_eV_per_A": 0.036, "structure_from_learned_potential": {"cell_A": [[-1.769, 9.194, 0.0], [-8.847, -3.065, 0.0], [0.0, 0.0, 26.943]], "symbols": ["Mo", "Te", "Te", "Mo", "Te", "Te", "Mo", "Te", "Te", "Mo", "Te", "Te", "Mo", "Te", "Te", "Mo", "Te", "Te", "Mo", "Te", "Te", "Mo", "Te", "Te", "Pt", "Pt", "Pt", "Pt", "Pt", "Pt", "Pt", "Pt", "Pt", "Pt", "Pt", "Pt", "Pt", "Pt", "Pt", "Pt", "Pt", "Pt", "Pt", "Pt", "Pt", "Pt", "Pt", "Pt", "Pt", "Pt", "Pt", "Pt", "Pt", "Pt", "Pt", "Pt", "Pt", "Pt", "Pt", "Pt", "Pt", "Pt", "Pt", "Pt", "Pt", "Pt", "Pt", "Pt", "Pt", "Pt", "Pt", "Pt"], "positions_A": [[-11.443, 5.014, 18.12], [-11.368, 7.076, 19.916], [-11.345, 7.05, 16.338], [-13.148, 8.082, 18.135], [-13.194, 10.162, 19.886], [-13.218, 10.122, 16.381], [-7.891, 5.071, 18.105], [-7.857, 7.096, 19.906], [-7.828, 7.108, 16.28], [-9.606, 8.133, 18.125], [-9.642, 10.164, 19.905], [-9.668, 10.176, 16.233], [-11.406, 11.164, 18.088], [-11.413, 13.205, 19.884], [-11.471, 13.198, 16.265], [-4.36, 5.106, 18.092], [-4.337, 7.088, 19.942], [-4.305, 7.064, 16.167], [-6.07, 8.091, 18.132], [-6.117, 10.158, 19.897], [-6.08, 10.152, 16.387], [-7.912, 11.183, 18.089], [-7.89, 13.229, 19.878], [-7.915, 13.264, 16.309], [-4.38, -1.642, 14.051], [-8.227, -0.325, 13.903], [-0.055, 0.108, 13.927], [-3.786, 1.109, 13.899], [-7.515, 2.271, 13.901], [-3.066, 3.842, 13.89], [-6.773, 4.868, 13.898], [-2.469, 6.596, 14.042], [-4.607, 5.751, 12.582], [-6.605, -2.319, 12.632], [-9.097, 4.251, 12.629], [-2.239, -0.773, 12.59], [-5.97, 0.321, 12.581], [-1.565, 1.932, 12.56], [-5.289, 3.023, 12.561], [-0.897, 4.66, 12.568], [-3.096, 3.831, 11.181], [-6.856, 4.98, 11.181], [-7.52, 2.298, 11.181], [-2.433, 6.512, 11.181], [-6.193, 7.662, 11.181], [-10.616, 6.129, 11.181], [-3.76, 1.149, 11.181], [-8.183, -0.383, 11.181], [-1.548, 1.915, 9.714], [-5.308, 3.065, 9.714], [-5.972, 0.383, 9.714], [-9.732, 1.532, 9.714], [-4.645, 5.746, 9.714], [-9.068, 4.214, 9.714], [-3.981, 8.428, 9.714], [-8.405, 6.896, 9.714], [0.0, 0.0, 8.224], [-3.76, 1.149, 8.224], [-4.424, -1.532, 8.224], [-8.183, -0.383, 8.224], [-3.096, 3.831, 8.224], [-7.52, 2.298, 8.224], [-2.433, 6.512, 8.224], [-6.856, 4.98, 8.224], [-9.068, 4.214, 7.0], [-2.212, -0.766, 7.0], [-4.645, 5.746, 7.0], [-6.635, -2.298, 7.0], [-1.548, 1.915, 7.0], [-5.972, 0.383, 7.0], [-9.732, 1.532, 7.0], [-5.308, 3.065, 7.0]]}, "structure_after_dft": {"cell_A": [[-1.769, 9.194, 0.0], [-8.847, -3.065, 0.0], [0.0, 0.0, 26.943]], "symbols": ["Mo", "Te", "Te", "Mo", "Te", "Te", "Mo", "Te", "Te", "Mo", "Te", "Te", "Mo", "Te", "Te", "Mo", "Te", "Te", "Mo", "Te", "Te", "Mo", "Te", "Te", "Pt", "Pt", "Pt", "Pt", "Pt", "Pt", "Pt", "Pt", "Pt", "Pt", "Pt", "Pt", "Pt", "Pt", "Pt", "Pt", "Pt", "Pt", "Pt", "Pt", "Pt", "Pt", "Pt", "Pt", "Pt", "Pt", "Pt", "Pt", "Pt", "Pt", "Pt", "Pt", "Pt", "Pt", "Pt", "Pt", "Pt", "Pt", "Pt", "Pt", "Pt", "Pt", "Pt", "Pt", "Pt", "Pt", "Pt", "Pt"], "positions_A": [[-11.429, 5.002, 18.055], [-11.363, 7.087, 19.827], [-11.329, 7.046, 16.284], [-13.143, 8.106, 18.056], [-13.186, 10.185, 19.802], [-13.214, 10.144, 16.313], [-7.921, 5.103, 18.026], [-7.849, 7.107, 19.856], [-7.821, 7.132, 16.209], [-9.574, 8.129, 18.049], [-9.631, 10.184, 19.812], [-9.652, 10.183, 16.169], [-11.396, 11.196, 18.004], [-11.41, 13.216, 19.832], [-11.479, 13.212, 16.188], [-4.357, 5.135, 18.015], [-4.334, 7.102, 19.877], [-4.311, 7.099, 16.128], [-6.069, 8.095, 18.056], [-6.112, 10.185, 19.811], [-6.061, 10.171, 16.319], [-7.897, 11.213, 17.999], [-7.896, 13.256, 19.793], [-7.924, 13.306, 16.255], [-4.393, -1.673, 14.036], [-8.208, -0.342, 13.901], [-0.039, 0.09, 13.92], [-3.787, 1.095, 13.858], [-7.537, 2.266, 13.875], [-3.065, 3.828, 13.85], [-6.777, 4.853, 13.871], [-2.468, 6.598, 14.013], [-4.61, 5.744, 12.572], [-6.606, -2.324, 12.619], [-9.104, 4.244, 12.621], [-2.24, -0.774, 12.593], [-5.97, 0.31, 12.578], [-1.549, 1.924, 12.567], [-5.291, 3.008, 12.563], [-0.899, 4.644, 12.557], [-3.096, 3.831, 11.161], [-6.856, 4.98, 11.161], [-7.52, 2.298, 11.161], [-2.433, 6.512, 11.161], [-6.193, 7.662, 11.161], [-10.616, 6.129, 11.161], [-3.76, 1.149, 11.161], [-8.183, -0.383, 11.161], [-1.548, 1.915, 9.777], [-5.308, 3.065, 9.777], [-5.972, 0.383, 9.777], [-9.732, 1.532, 9.777], [-4.645, 5.746, 9.777], [-9.068, 4.214, 9.777], [-3.981, 8.428, 9.777], [-8.405, 6.896, 9.777], [0.0, 0.0, 8.279], [-3.76, 1.149, 8.279], [-4.424, -1.532, 8.279], [-8.183, -0.383, 8.279], [-3.096, 3.831, 8.279], [-7.52, 2.298, 8.279], [-2.433, 6.512, 8.279], [-6.856, 4.98, 8.279], [-9.068, 4.214, 7.089], [-2.212, -0.766, 7.089], [-4.645, 5.746, 7.089], [-6.635, -2.298, 7.089], [-1.548, 1.915, 7.089], [-5.972, 0.383, 7.089], [-9.732, 1.532, 7.089], [-5.308, 3.065, 7.089]]}}, {"contact_thickness": "7 planes", "contact_strains": [0.0254, -0.029], "area_A2": 86.76, "weight": 0.5, "values": {"electron_barrier_eV": 0.83, "hole_barrier_eV": 0.546, "work_function_of_slab_underside_eV": 5.32, "vacuum_level_change_on_adding_sheet_eV": -0.863, "rigid_work_of_separation_J_per_m2": 1.69, "spacing_between_outer_planes_A": 2.349}, "largest_force_eV_per_A": 0.012, "structure_from_learned_potential": {"cell_A": [[-1.769, 9.194, 0.0], [-8.847, -3.065, 0.0], [0.0, 0.0, 28.349]], "symbols": ["Mo", "Te", "Te", "Mo", "Te", "Te", "Mo", "Te", "Te", "Mo", "Te", "Te", "Mo", "Te", "Te", "Mo", "Te", "Te", "Mo", "Te", "Te", "Mo", "Te", "Te", "Pt", "Pt", "Pt", "Pt", "Pt", "Pt", "Pt", "Pt", "Pt", "Pt", "Pt", "Pt", "Pt", "Pt", "Pt", "Pt", "Pt", "Pt", "Pt", "Pt", "Pt", "Pt", "Pt", "Pt", "Pt", "Pt", "Pt", "Pt", "Pt", "Pt", "Pt", "Pt", "Pt", "Pt", "Pt", "Pt", "Pt", "Pt", "Pt", "Pt", "Pt", "Pt", "Pt", "Pt", "Pt", "Pt", "Pt", "Pt", "Pt", "Pt", "Pt", "Pt", "Pt", "Pt", "Pt", "Pt"], "positions_A": [[-11.446, 5.023, 19.529], [-11.377, 7.083, 21.326], [-11.356, 7.056, 17.743], [-13.156, 8.088, 19.544], [-13.199, 10.167, 21.297], [-13.221, 10.128, 17.788], [-7.894, 5.074, 19.514], [-7.865, 7.099, 21.315], [-7.837, 7.112, 17.691], [-9.616, 8.136, 19.532], [-9.648, 10.168, 21.313], [-9.672, 10.178, 17.644], [-11.412, 11.17, 19.499], [-11.418, 13.211, 21.294], [-11.474, 13.204, 17.678], [-4.364, 5.106, 19.503], [-4.342, 7.093, 21.349], [-4.312, 7.071, 17.586], [-6.078, 8.097, 19.54], [-6.123, 10.163, 21.307], [-6.088, 10.157, 17.793], [-7.916, 11.189, 19.5], [-7.894, 13.233, 21.289], [-7.918, 13.267, 17.716], [-4.382, -1.633, 15.441], [-8.226, -0.327, 15.288], [-0.048, 0.101, 15.321], [-3.778, 1.113, 15.299], [-7.51, 2.273, 15.286], [-3.073, 3.841, 15.289], [-6.783, 4.878, 15.289], [-2.467, 6.592, 15.434], [-4.604, 5.751, 14.013], [-6.604, -2.321, 14.061], [-9.099, 4.253, 14.057], [-2.239, -0.774, 14.021], [-5.964, 0.316, 14.015], [-1.567, 1.933, 13.99], [-5.286, 3.022, 13.99], [-0.901, 4.665, 14.002], [-3.096, 3.831, 12.563], [-6.856, 4.98, 12.563], [-7.52, 2.298, 12.563], [-2.433, 6.512, 12.563], [-6.193, 7.662, 12.563], [-10.616, 6.129, 12.563], [-3.76, 1.149, 12.563], [-8.183, -0.383, 12.563], [-1.548, 1.915, 11.138], [-5.308, 3.065, 11.138], [-5.972, 0.383, 11.138], [-9.732, 1.532, 11.138], [-4.645, 5.746, 11.138], [-9.068, 4.214, 11.138], [-3.981, 8.428, 11.138], [-8.405, 6.896, 11.138], [0.0, 0.0, 9.724], [-3.76, 1.149, 9.724], [-4.424, -1.532, 9.724], [-8.183, -0.383, 9.724], [-3.096, 3.831, 9.724], [-7.52, 2.298, 9.724], [-2.433, 6.512, 9.724], [-6.856, 4.98, 9.724], [-9.068, 4.214, 8.212], [-2.212, -0.766, 8.212], [-4.645, 5.746, 8.212], [-6.635, -2.298, 8.212], [-1.548, 1.915, 8.212], [-5.972, 0.383, 8.212], [-9.732, 1.532, 8.212], [-5.308, 3.065, 8.212], [-7.52, 2.298, 7.0], [-2.433, 6.512, 7.0], [-3.096, 3.831, 7.0], [-6.856, 4.98, 7.0], [-8.847, -3.065, 7.0], [-4.424, -1.532, 7.0], [-8.183, -0.383, 7.0], [-3.76, 1.149, 7.0]]}, "structure_after_dft": {"cell_A": [[-1.769, 9.194, 0.0], [-8.847, -3.065, 0.0], [0.0, 0.0, 28.349]], "symbols": ["Mo", "Te", "Te", "Mo", "Te", "Te", "Mo", "Te", "Te", "Mo", "Te", "Te", "Mo", "Te", "Te", "Mo", "Te", "Te", "Mo", "Te", "Te", "Mo", "Te", "Te", "Pt", "Pt", "Pt", "Pt", "Pt", "Pt", "Pt", "Pt", "Pt", "Pt", "Pt", "Pt", "Pt", "Pt", "Pt", "Pt", "Pt", "Pt", "Pt", "Pt", "Pt", "Pt", "Pt", "Pt", "Pt", "Pt", "Pt", "Pt", "Pt", "Pt", "Pt", "Pt", "Pt", "Pt", "Pt", "Pt", "Pt", "Pt", "Pt", "Pt", "Pt", "Pt", "Pt", "Pt", "Pt", "Pt", "Pt", "Pt", "Pt", "Pt", "Pt", "Pt", "Pt", "Pt", "Pt", "Pt"], "positions_A": [[-11.435, 5.004, 19.474], [-11.368, 7.089, 21.246], [-11.34, 7.041, 17.699], [-13.148, 8.108, 19.475], [-13.191, 10.185, 21.223], [-13.216, 10.144, 17.727], [-7.922, 5.101, 19.443], [-7.858, 7.11, 21.268], [-7.827, 7.132, 17.627], [-9.585, 8.135, 19.462], [-9.635, 10.184, 21.233], [-9.659, 10.18, 17.581], [-11.4, 11.191, 19.428], [-11.414, 13.217, 21.249], [-11.479, 13.209, 17.614], [-4.36, 5.133, 19.436], [-4.342, 7.103, 21.295], [-4.316, 7.099, 17.547], [-6.075, 8.099, 19.473], [-6.121, 10.187, 21.229], [-6.066, 10.172, 17.731], [-7.904, 11.21, 19.414], [-7.9, 13.255, 21.21], [-7.924, 13.305, 17.668], [-4.397, -1.672, 15.422], [-8.203, -0.337, 15.267], [-0.05, 0.1, 15.303], [-3.789, 1.099, 15.252], [-7.534, 2.267, 15.249], [-3.063, 3.836, 15.244], [-6.771, 4.851, 15.255], [-2.467, 6.608, 15.409], [-4.604, 5.75, 13.981], [-6.606, -2.329, 14.03], [-9.107, 4.247, 14.032], [-2.244, -0.775, 14.001], [-5.962, 0.308, 13.989], [-1.555, 1.927, 13.974], [-5.287, 3.011, 13.968], [-0.906, 4.653, 13.967], [-3.096, 3.831, 12.558], [-6.856, 4.98, 12.558], [-7.52, 2.298, 12.558], [-2.433, 6.512, 12.558], [-6.193, 7.662, 12.558], [-10.616, 6.129, 12.558], [-3.76, 1.149, 12.558], [-8.183, -0.383, 12.558], [-1.548, 1.915, 11.149], [-5.308, 3.065, 11.149], [-5.972, 0.383, 11.149], [-9.732, 1.532, 11.149], [-4.645, 5.746, 11.149], [-9.068, 4.214, 11.149], [-3.981, 8.428, 11.149], [-8.405, 6.896, 11.149], [0.0, 0.0, 9.771], [-3.76, 1.149, 9.771], [-4.424, -1.532, 9.771], [-8.183, -0.383, 9.771], [-3.096, 3.831, 9.771], [-7.52, 2.298, 9.771], [-2.433, 6.512, 9.771], [-6.856, 4.98, 9.771], [-9.068, 4.214, 8.279], [-2.212, -0.766, 8.279], [-4.645, 5.746, 8.279], [-6.635, -2.298, 8.279], [-1.548, 1.915, 8.279], [-5.972, 0.383, 8.279], [-9.732, 1.532, 8.279], [-5.308, 3.065, 8.279], [-7.52, 2.298, 7.068], [-2.433, 6.512, 7.068], [-3.096, 3.831, 7.068], [-6.856, 4.98, 7.068], [-8.847, -3.065, 7.068], [-4.424, -1.532, 7.068], [-8.183, -0.383, 7.068], [-3.76, 1.149, 7.068]]}}], "notes_on_the_results": {"notes": ["the sheet is chemically bound, by over 1 J/m², so mixed states may lie in its gap, and the barriers only say where the free sheet's edges would lie"]}, "run_times": ["starting structure from the learned potential PET-MAD, 2 runs (72 to 80 atoms): 49 to 54 s each on 16 vCPUs (AMD EPYC).", "r²SCAN+rVV10 relaxation in our DFT code, 2 runs (72 to 80 atoms): 369 to 416 s each on 16 vCPUs (AMD EPYC).", "r²SCAN+rVV10 single point in our DFT code, 2 runs (72 to 80 atoms): 128 to 255 s each on 60 vCPUs (AMD EPYC).", "r²SCAN+rVV10 single points on the whole and its two parts in our DFT code, 2 runs (72 to 80 atoms): 246 to 382 s each on 16 vCPUs (AMD EPYC, Intel Xeon).", "single point in r²SCAN+rVV10, in our DFT code, 2 runs (48 to 56 atoms): 112 to 240 s each on 16 vCPUs (Intel Xeon)."]}